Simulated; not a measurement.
{"series": "A molecule breaks one of a surface atom's bonds (the etchant: HCl; the surface: α-quartz SiO₂(0001) with 9.7 geminal silanols per nm²; the site: 1; the bond: to *O (a back bond); the atom's end groups: F₃; the atom's bonds to the solid: 1; the earlier steps: 1 × HF)", "what_changes": "the proton's relay", "about": "These values are gathered from the members' own records, and the series may have further members that aren't given here. A pair of members is compared in the methods that have both. The methods disagree on it if two put it in opposite orders, each by more than any stated margin, and it's otherwise too close to tell if one is within that margin. Signs are counted likewise. A percentage is null where the mean size is within the margin. Agreement between methods doesn't show that they're right.", "quantities": [{"quantity": "the adsorption energy, in eV", "methods_and_checks": ["Plane-wave PAW DFT on slabs in VASP 6.6.1, with no zero-point terms. A learned potential proposed the structures, r²SCAN+rVV10 converged them, and any other method is a single point on those. Where 17 saddles from the same search were set against experiments, mostly for small molecules on silicon and metals, r²SCAN+rVV10's energy from the gas was off by 0.38 eV on average (70% of their mean size), and too low in 16. Against seven measured activation energies of eliminations from silanes, halodisilanes and germanes in the gas, r²SCAN+rVV10 with zero-point terms was off by 0.18 eV on average (8%), and missed our mark on the changes between like reactions (0.28 eV off, or about 100% of their mean size). On those molecules ωB97M-V (7%) and CCSD(T) (5%) met our marks. The highest step of one atom's removal didn't predict the measured activation energies of eight whole etches of Si and SiO₂, and missed our mark. Three of those, all by halogens or their atoms, had a stage for which no path to a stable product was found, and the other five were off by 0.8 eV on average (about 80%). These checks, and any counts of repeated searches, are from calculations in our DFT code, another code. The quickest 26 of 28 steps that were searched afresh in both codes had the same sort of outcome, though in one a search found only a part of the path. Their r²SCAN+rVV10 barriers and other energies differed by a mean 0.018 eV (under 2%), and by at most 0.05 eV but for two reaction energies (0.13 and 0.28 eV), whose searches probably found different products. The other 2 weren't compared. RPBE has no dispersion term, so can put a state that dispersion binds, as it does a large adsorbed molecule, far too high. The methods' agreement is therefore also counted without it. A value “on a cluster” is a hybrid's on the slab, corrected to the named method on a cluster that is cut from it, and so isn't independent of that hybrid's."], "members": [{"member": "H₂O", "note": "In its adsorbed complex a proton is shared or has passed to a base.", "r²SCAN+rVV10": -1.17, "CCSD(T) on a cluster": -0.88, "HSE06-D3(BJ)": -1.09, "rev-vdW-DF2": -1.04, "RPBE": -0.44, "ωB97M-V on a cluster": -0.96}, {"member": "NH₃", "note": "Its own record lists a doubt. Its path starts with one bond already parted, for which no saddle was located. In its adsorbed complex a proton is shared or has passed to a base.", "r²SCAN+rVV10": -1.49, "CCSD(T) on a cluster": -1.19, "HSE06-D3(BJ)": -1.44, "rev-vdW-DF2": -1.39, "RPBE": -0.62, "ωB97M-V on a cluster": -1.31}], "agreement": {"margin": 0.03, "all methods but CCSD(T) on a cluster and RPBE and ωB97M-V on a cluster": {"on_each_member's_sign": {"agree": 2, "disagree": 0}, "on_each_pair's_order": {"agree": 1, "disagree": 0}}, "all methods": {"on_each_member's_sign": {"agree": 2, "disagree": 0}, "on_each_pair's_order": {"agree": 1, "disagree": 0}}, "HSE06-D3(BJ) against r²SCAN+rVV10": {"on_each_member's_sign": {"agree": 2, "disagree": 0}, "on_each_pair's_order": {"agree": 1, "disagree": 0}, "mean_difference": 0.065, "mean_absolute_difference_as_percent_of_the_mean_size": 4.9, "mean_absolute_difference_in_changes_between_members_as_percent_of_their_mean_size": 9.4}, "rev-vdW-DF2 against r²SCAN+rVV10": {"on_each_member's_sign": {"agree": 2, "disagree": 0}, "on_each_pair's_order": {"agree": 1, "disagree": 0}, "mean_difference": 0.115, "mean_absolute_difference_as_percent_of_the_mean_size": 8.6, "mean_absolute_difference_in_changes_between_members_as_percent_of_their_mean_size": 9.4}, "CCSD(T) on a cluster against r²SCAN+rVV10": {"on_each_member's_sign": {"agree": 2, "disagree": 0}, "on_each_pair's_order": {"agree": 1, "disagree": 0}, "mean_difference": 0.295, "mean_absolute_difference_as_percent_of_the_mean_size": 22.2, "mean_absolute_difference_in_changes_between_members_as_percent_of_their_mean_size": 3.1}, "RPBE against r²SCAN+rVV10": {"on_each_member's_sign": {"agree": 2, "disagree": 0}, "on_each_pair's_order": {"agree": 1, "disagree": 0}, "mean_difference": 0.8, "mean_absolute_difference_as_percent_of_the_mean_size": 60.2, "mean_absolute_difference_in_changes_between_members_as_percent_of_their_mean_size": 43.8}, "ωB97M-V on a cluster against r²SCAN+rVV10": {"on_each_member's_sign": {"agree": 2, "disagree": 0}, "on_each_pair's_order": {"agree": 1, "disagree": 0}, "mean_difference": 0.195, "mean_absolute_difference_as_percent_of_the_mean_size": 14.7, "mean_absolute_difference_in_changes_between_members_as_percent_of_their_mean_size": 9.4}}}, {"quantity": "the reaction energy, in eV", "methods_and_checks": ["Plane-wave PAW DFT on slabs in VASP 6.6.1, with no zero-point terms. A learned potential proposed the structures, r²SCAN+rVV10 converged them, and any other method is a single point on those. Where 17 saddles from the same search were set against experiments, mostly for small molecules on silicon and metals, r²SCAN+rVV10's energy from the gas was off by 0.38 eV on average (70% of their mean size), and too low in 16. Against seven measured activation energies of eliminations from silanes, halodisilanes and germanes in the gas, r²SCAN+rVV10 with zero-point terms was off by 0.18 eV on average (8%), and missed our mark on the changes between like reactions (0.28 eV off, or about 100% of their mean size). On those molecules ωB97M-V (7%) and CCSD(T) (5%) met our marks. The highest step of one atom's removal didn't predict the measured activation energies of eight whole etches of Si and SiO₂, and missed our mark. Three of those, all by halogens or their atoms, had a stage for which no path to a stable product was found, and the other five were off by 0.8 eV on average (about 80%). These checks, and any counts of repeated searches, are from calculations in our DFT code, another code. The quickest 26 of 28 steps that were searched afresh in both codes had the same sort of outcome, though in one a search found only a part of the path. Their r²SCAN+rVV10 barriers and other energies differed by a mean 0.018 eV (under 2%), and by at most 0.05 eV but for two reaction energies (0.13 and 0.28 eV), whose searches probably found different products. The other 2 weren't compared. RPBE has no dispersion term, so can put a state that dispersion binds, as it does a large adsorbed molecule, far too high. The methods' agreement is therefore also counted without it. A value “on a cluster” is a hybrid's on the slab, corrected to the named method on a cluster that is cut from it, and so isn't independent of that hybrid's. A relay comes back unchanged, so it can't change this energy. Any differences here only show which forms of the surface and the product each case's search found."], "members": [{"member": "H₂O", "note": "In its adsorbed complex a proton is shared or has passed to a base. It's to the lowest product found. The path's own is +0.76 eV in r²SCAN+rVV10.", "r²SCAN+rVV10": 0.35, "HSE06-D3(BJ)": 0.24, "rev-vdW-DF2": 0.16, "RPBE": -0.6}, {"member": "NH₃", "note": "Its own record lists a doubt. In its adsorbed complex a proton is shared or has passed to a base.", "r²SCAN+rVV10": 0.35, "CCSD(T) on a cluster": 0.36, "HSE06-D3(BJ)": 0.25, "rev-vdW-DF2": 0.16, "RPBE": -0.6, "ωB97M-V on a cluster": 0.35}], "agreement": {"margin": 0.03, "all methods but RPBE and CCSD(T) on a cluster and ωB97M-V on a cluster": {"on_each_member's_sign": {"agree": 2, "disagree": 0}, "on_each_pair's_order": {"agree": 0, "disagree": 0, "too_close_to_tell": 1}}, "all methods": {"on_each_member's_sign": {"agree": 0, "disagree": 2}, "on_each_pair's_order": {"agree": 0, "disagree": 0, "too_close_to_tell": 1}}, "HSE06-D3(BJ) against r²SCAN+rVV10": {"on_each_member's_sign": {"agree": 2, "disagree": 0}, "on_each_pair's_order": {"agree": 0, "disagree": 0, "too_close_to_tell": 1}, "mean_difference": -0.105, "mean_absolute_difference_as_percent_of_the_mean_size": 30.0, "mean_absolute_difference_in_changes_between_members_as_percent_of_their_mean_size": null}, "rev-vdW-DF2 against r²SCAN+rVV10": {"on_each_member's_sign": {"agree": 2, "disagree": 0}, "on_each_pair's_order": {"agree": 0, "disagree": 0, "too_close_to_tell": 1}, "mean_difference": -0.19, "mean_absolute_difference_as_percent_of_the_mean_size": 54.3, "mean_absolute_difference_in_changes_between_members_as_percent_of_their_mean_size": null}, "RPBE against r²SCAN+rVV10": {"on_each_member's_sign": {"agree": 0, "disagree": 2}, "on_each_pair's_order": {"agree": 0, "disagree": 0, "too_close_to_tell": 1}, "mean_difference": -0.95, "mean_absolute_difference_as_percent_of_the_mean_size": 271.4, "mean_absolute_difference_in_changes_between_members_as_percent_of_their_mean_size": null}}}]}